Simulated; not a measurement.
{"formula": "La4MgZn2Ga", "space_group": "R-3m", "property": "plasma frequency and Fermi velocity", "method": {"name": "r²SCAN", "program": "The DFT code and BoltzTraP2 26.3.1", "known_error": "In our tests on 28 metals, its plasma frequencies missed the measured ones by 13% in the median and were mostly too high, most of all in the magnets Fe and FeSn, at 1.7 and 2.6 times the measured."}, "notes": ["BoltzTraP2 interpolated the bands from 663 irreducible k-points. The sums over the Fermi surface are at 300 K, without spin–orbit coupling. The plasma frequency is Drude's, unscreened. All electrons are taken to have one mean free path λ, which isn't calculated. Correlations that make electrons heavier are left out."], "structure": {"cell": {"a": 5.384, "c": 26.538}, "sites": [["La", "6c", 0, 0, 0.1307], ["La", "6c", 0, 0, 0.3813], ["Mg", "3a", 0, 0, 0], ["Zn", "6c", 0, 0, 0.2602], ["Ga", "3b", 0, 0, 0.5]], "relaxed_in": "r²SCAN", "starting_structure": "a calculated one from the Alexandria database"}, "values": {"plasma_frequency_eV": 2.88, "rms_fermi_velocity_1e5_m_per_s": 2.79, "resistivity_times_mean_free_path_1e-16_ohm_m2": 18.2, "lowest_plasma_frequency_eV": 2.68, "highest_plasma_frequency_eV": 2.98, "resistivity_times_mean_free_path_along_best_axis_1e-16_ohm_m2": 17.2, "resistivity_times_mean_free_path_along_worst_axis_1e-16_ohm_m2": 20.5}, "ground_state": {"method": "r²SCAN", "program": "dft", "energy_above_hull_meV_per_atom": 33, "magnetic_order": "none"}, "notes_on_the_results": {"notes": ["The plasma frequency is 2.98 eV in the ab plane and 2.68 along c, with a root mean square of 2.88. On their own k-mesh, these sums have 1.13 states per eV and atom at the Fermi level.", "The resistivity times λ is 17.2 × 10⁻¹⁶ Ω m² in the ab plane and 20.5 along c, with a harmonic mean of 18.2."]}, "run_times": {"this_property": ["r²SCAN single point with band energies (8 atoms, 242 k-points, bands at 48 k-points): 20 s on 4 vCPUs (AMD EPYC).", "r²SCAN single point with band energies, 6 runs (8 atoms, 242 k-points): from 9 s (bands at 98 k-points) to 26 s (bands at 663 k-points) on 16 vCPUs (AMD EPYC), summing to 1.9 min.", "BoltzTraP2, band interpolation and Boltzmann transport, 4 runs (8 atoms, 6 bands): from 4 s (48 irreducible k-points) to 6 s (663 irreducible k-points) on 4 vCPUs (AMD EPYC), summing to 19 s.", "Together these used 33 vCPU-minutes."]}}